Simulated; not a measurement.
{"formula": "HfFe3Zn9", "space_group": "C2/m", "property": "Bader charges", "method": {"name": "r²SCAN, with Bader's analysis of the density", "program": "our DFT code", "known_error": "In our tests on over 100 crystals, our DFT code's and VASP's mean charges of an element differed by 0.01 e in the median, and by about 0.3 e at most, in perchlorates, where our DFT code's match a calculation with all the electrons."}, "notes": ["Sites are numbered by element in the order of the structure's list, and are given only where an element's atoms differ by 0.05 e or more.", "A Bader charge is not an oxidation state: in a salt it's usually smaller, and in an alloy it also counts how the atoms share the space.", "Our own script averages the atoms' charges, and gives any maximum of the density on a bond between two like atoms of a non-metal or metalloid to those atoms.", "Electrons between the atoms, as in an electride, count as an atom's unless the density has a maximum there.", "The values leave out spin–orbit coupling.", "The remaining notes are on the crystal's structure and ground state.", "r²SCAN puts the magnetic metals Cr, Fe and Co too low in energy beside many of their compounds, so one that has been made can seem unstable, most of all where that element is among its competing phases.", "r²SCAN can give a metal moments that are too large, or that the real one lacks, and can choose the wrong order."], "values": {"mean_charges_e": {"Hf": 1.55, "Fe": -0.06, "Zn": -0.15}, "charges_of_unlike_sites_e": {"Zn1": -0.17, "Zn2": -0.2, "Zn3": -0.1}, "mean_basin_volumes_Å3": {"Hf": 15.9, "Fe": 13.0, "Zn": 14.3}}, "structure": {"cell": {"a": 5.03, "b": 12.085, "c": 6.501, "beta": 111.71}, "sites": [["Hf", "2a", 0, 0, 0], ["Fe", "2c", 0, 0, 0.5], ["Fe", "4e", 0.25, 0.25, 0], ["Zn", "2d", 0, 0.5, 0.5], ["Zn", "8j", 0.1089, 0.3911, 0.216], ["Zn", "8j", 0.1572, 0.1716, 0.3388]], "relaxed_in": "r²SCAN", "starting_structure": "a calculated one from the Alexandria database"}, "ground_state": {"method": "r²SCAN", "program": "our DFT code", "energy_above_hull_meV_per_atom": 73, "magnetic_order": "ferrimagnetic"}, "run_times": {"this_property": ["Our DFT code, r²SCAN single point with Bader charges (13 atoms, 480 k-points, spin-polarised): 44 s on 16 vCPUs (AMD EPYC)."]}}